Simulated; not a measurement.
{"formula": "MgIn2Sn3", "space_group": "Cmmm", "property": "electric field gradients and quadrupole couplings", "method": {"name": "r²SCAN", "program": "dft", "known_error": "In our tests on 74 crystals, 83 quadrupole couplings of various elements lay typically 10% from the measured ones, and within 25% four times in five, though small ones can be far off."}, "notes": ["The gradients are for atoms at rest. Vzz is the tensor's principal value of largest size. A coupling is the size of eQVzz/h, for the isotope's tabulated quadrupole moment Q (Stone, IAEA, INDC(NDS)-0833, 2021). A site's number counts its element's sites in the structure's order.", "Spin–orbit coupling is left out, which can move the gradients at and beside In and Sn. In our tests it moved some heavy elements' by next to nothing, and Bi's in Bi₂Se₃ by over half.", "The remaining notes are on the crystal's structure and ground state.", "r²SCAN puts grey tin, the reference for Sn, about 0.1 eV per atom too far below white tin, the metal (against the real difference in Mehl et al., arXiv:2010.07168). So a metal's formation energy can be about 0.1 eV too high for each Sn atom, as our fit to measured intermetallics also finds, with a wide scatter. That changes its energy above the hull only where elemental Sn is a competing phase."], "caution": "Some of these results are doubtful; see the notes after them.", "structure": {"cell": {"a": 4.271, "b": 17.29, "c": 4.317}, "sites": [["Mg", "2a", 0, 0, 0], ["In", "4i", 0, 0.3207, 0], ["Sn", "2c", 0.5, 0, 0.5], ["Sn", "4j", 0, 0.1374, 0.5]], "relaxed_in": "r²SCAN", "starting_structure": "a calculated one from the Alexandria database"}, "values": {"sites": {"Mg": {"Vzz_1e21_V_per_m2": 0.47, "asymmetry": 0.94, "isotope": "25Mg", "quadrupole_coupling_size_MHz": 2.25, "highest_NQR_line_MHz": 0.599}, "In": {"Vzz_1e21_V_per_m2": 9.0, "asymmetry": 0.25, "Vzz_axis": "along b", "isotope": "115In", "quadrupole_coupling_size_MHz": 168, "highest_NQR_line_MHz": 27.9}, "Sn1": {"Vzz_1e21_V_per_m2": 11.8, "asymmetry": 0.27}, "Sn2": {"Vzz_1e21_V_per_m2": -3.22, "asymmetry": 0.11}}}, "ground_state": {"method": "r²SCAN", "program": "dft", "energy_above_hull_meV_per_atom": 122, "magnetic_order": "none"}, "notes_on_the_results": {"notes": ["By Löwdin's projections, In's p orbital along the axis of Vzz holds 0.53 electrons, and the two across it 0.60 each on average. These counts move charge from anions to cations, so they compare only between sites with like neighbours, and to about 0.03 electron. In our tests an imbalance of under 0.2 electron followed the gradient poorly.", "At Mg, Sn1 and Sn2, a coarser mesh of k-points may change the gradient by up to a quarter, or by 0.04 × 10²¹ V/m² where it is small.", "Where the asymmetry is near 1, Vzz's sign and axis say little.", "The remaining notes are on the crystal's structure and ground state.", "The crystal's relaxation moved far from the starting structure."]}, "run_times": {"this_property": ["r²SCAN single point with electric field gradients (6 atoms, 2,560 k-points): 16 s on 16 vCPUs (AMD EPYC).", "r²SCAN single point with electric field gradients (6 atoms, 1,200 k-points): 27 s on 4 vCPUs (AMD EPYC).", "r²SCAN single point (6 atoms, 576 k-points): 24 s on 4 vCPUs (AMD EPYC).", "Together these used 7.7 vCPU-minutes."]}}